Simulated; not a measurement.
{"formula": "La2MgMnO6", "space_group": "C2/m", "property": "band gap and magnetic moments under pressure", "method": {"name": "r²SCAN+U (U = 1.7 eV on Mn), from cells of slightly less and more volume with the shape and atoms relaxed, at 0 K", "program": "dft", "known_error": "In our tests of r²SCAN on nine mostly stiff crystals without moments, the gap's dE/d ln V was on average 1.0 eV from the measured one and its dE/dP 7 meV per GPa, though a soft crystal's error per GPa can be many times that, and those tests say nothing of a magnet's slopes."}, "notes": ["The remaining notes are on the crystal's structure and ground state.", "In our tests on oxides, the gap in r²SCAN with a U missed measured ones by 0.5 eV on average, and was about as often too wide as too narrow.", "r²SCAN+U can choose the wrong magnetic order, or give one to a crystal that really has none."], "values": {"gap_slope_with_pressure_meV_per_GPa": 30.9, "gap_slope_with_log_volume_eV": -5.12, "least_direct_gap_slope_with_log_volume_eV": -5.45, "log_moment_slope_with_log_volume": 0.39, "hydrostatic_bulk_modulus_GPa": 166}, "structure": {"cell": {"a": 9.481, "b": 5.462, "c": 5.527, "beta": 125.37}, "sites": [["La", "4i", 0.2496, 0, 0.7446], ["Mg", "2a", 0, 0, 0], ["Mn", "2d", 0, 0.5, 0.5], ["O", "4i", 0.2595, 0, 0.1898], ["O", "8j", 0.0376, 0.2573, 0.2979]], "relaxed_in": "r²SCAN+U (U = 1.7 eV on Mn)", "starting_structure": "a calculated one from the Alexandria database"}, "ground_state": {"method": "r²SCAN+U", "program": "dft", "energy_above_hull_meV_per_atom": 0, "band_gap_eV": 2.97, "magnetic_order": "antiferromagnetic"}, "notes_on_the_results": {"notes": ["With 2% less and more volume (steps of 0.02 in ln V), and the shape and atoms relaxed, in the same magnetic order, the pressure changes by +3.47 and −3.16 GPa, which is a bulk modulus of 166 GPa. Each 1% of volume changes a by 0.33%, b by 0.33% and c by 0.29%, and the angles too.", "The r²SCAN+U gap changes by +103 meV when squeezed and by −102 meV when stretched, so dE/d ln V is −5.12 eV and dE/dP is 30.9 meV per GPa.", "The least direct gap changes by +110 meV when squeezed and by −108 meV when stretched, so its dE/d ln V is −5.45 eV and its dE/dP is 32.9 meV per GPa.", "The integral of the spin density's size, which is 0.34 μB per atom, changes by −0.75% when squeezed and by +0.80% when stretched, so d ln m/d ln V is 0.39."]}, "run_times": {"this_property": ["r²SCAN+U relaxation in a fixed cell, 9 runs (20 atoms, 180 k-points, spin-polarised): from 29 s (1 step) to 66 s (5 steps) on 16 vCPUs, summing to 6.7 min.", "r²SCAN+U single point with band energies, 3 runs (20 atoms, 180 k-points, spin-polarised): from 27 s to 37 s (both of those: bands at 94 k-points) on 16 vCPUs (AMD EPYC), summing to 93 s.", "Together these used 2.2 vCPU-hours."]}}